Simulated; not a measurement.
{"formula": "Ag3VO4", "space_group": "I-42m", "property": "elastic stiffness", "method": {"name": "r²SCAN, from the stresses under small strains with the atoms relaxed, at 0 K", "program": "dft", "known_error": "In our tests of r²SCAN on semiconductors and insulators without moments, the bulk modulus was typically 6% from the measured one (167 crystals), and the shear modulus 4%, mostly too high (57)."}, "notes": ["The remaining notes are on the crystal's structure and ground state.", "A real form can lie above another if it is made at high pressure or temperature. DFT can also misrank two forms, as r²SCAN puts rutile above anatase, and hcp Co above bcc.", "r²SCAN puts Cu's and Ag's filled d levels too high, so such a compound's gap is typically 0.8 to 1.5 eV too narrow, and can close."], "caution": "Some of these results are doubtful; see the notes after them.", "values": {"bulk_modulus_GPa": null, "shear_modulus_GPa": null, "young_modulus_GPa": null, "poisson_ratio": null, "elastically_stable": null, "elastic_constants_GPa": null, "density_g_per_cm3": 6.0}, "structure": {"cell": {"a": 4.975, "c": 9.804}, "sites": [["Ag", "2a", 0, 0, 0], ["Ag", "4d", 0, 0.5, 0.25], ["V", "2b", 0, 0, 0.5], ["O", "8i", 0.2003, 0.2003, 0.3988]], "relaxed_in": "r²SCAN", "starting_structure": "a measured one from the Crystallography Open Database"}, "ground_state": {"method": "r²SCAN", "program": "dft", "energy_above_hull_meV_per_atom": 37, "magnetic_order": "none"}, "notes_on_the_results": {"notes": ["A strain of about 1% moves atoms by up to 0.47 Å, too far for the stresses to be taken as linear in it, so there are no reliable elastic constants. The crystal is very soft along that motion, or unstable. Atoms of the site Ag1, counting that element's sites in the structure's order, move furthest, one of them roughly along c, under the strain ε₃ = +1%, ε₆ = −1.5% (x along a and y in the plane of a and b).", "A linear fit to the stresses all the same gives, in GPa, C₁₁ = 57.9, C₁₂ = 57.0, C₁₃ = 63.6, C₃₃ = 96.8, C₄₄ = −18.8, C₆₆ = −34.1 (atoms relaxed under strains of about 1%, x along a and y in the plane of a and b). By those the crystal would be mechanically unstable. These numbers may be far off, and don't count as results.", "The remaining notes are on the crystal's structure and ground state.", "The crystal lies 37 meV per atom above another structure of this formula, a measured one (COD 4001677) in space group C2/c."]}, "run_times": {"this_property": ["r²SCAN relaxation in a fixed cell for the elastic constants, 3 runs (8 atoms, 432 k-points, 8 steps): 19 to 35 s each on 16 vCPUs (AMD EPYC), summing to 75 s.", "r²SCAN relaxation in a fixed cell for the elastic constants (8 atoms, 432 k-points, 8 steps): 1.9 min on 4 vCPUs (Intel Xeon 6975P-C).", "Together these used 28 vCPU-minutes."]}}